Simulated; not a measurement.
{"formula": "Y2Pt2O7", "space_group": "Fd-3m", "property": "electronic permittivity and Born charges", "method": {"name": "HSE06 perturbation theory, with the ions held, on the structure from r²SCAN", "program": "dft", "known_error": "In our tests of HSE06 on 19 crystals without moments, the electronic permittivity was typically 2% from the measured one, and at worst 35% too low."}, "notes": ["The indices and the reflectance, at normal incidence, hold well below the gap and above the vibrations, and the polarisability is by Clausius and Mossotti's relation.", "Tensors have x along a and y in the plane of a and b, and a Born tensor is that of the atom at its site's listed position, with a row for each direction of the field. An element's sites are numbered in the structure's order.", "The structure's stability wasn't tested in HSE06.", "The values leave out spin–orbit coupling.", "The remaining notes are on the crystal's structure and ground state.", "In our tests on compounds of Rh, Ir, Pd, Pt or Au with oxygen or a halogen, the gap in r²SCAN was typically 30 to 50% narrower than HSE06's, which may itself be too wide."], "values": {"electronic_permittivity": 5.7, "refractive_index": 2.39, "principal_refractive_indices": [2.387, 2.387, 2.387], "birefringence": 0.0, "reflectance_below_the_gap": 0.168, "electronic_polarisability_Å3_per_formula_unit": 19.2, "electronic_permittivity_tensor": [[5.7, 0, 0], [0, 5.7, 0], [0, 0, 5.7]], "born_charges_e": [{"site": "Y", "mean": 3.9, "tensor": [[3.9, -0.01, -0.01], [-0.01, 3.9, -0.01], [-0.01, -0.01, 3.9]]}, {"site": "Pt", "mean": 3.0, "tensor": [[3.0, -0.78, -0.78], [-0.78, 3.0, -0.78], [-0.78, -0.78, 3.0]]}, {"site": "O1", "mean": -2.6}, {"site": "O2", "mean": -1.87, "tensor": [[-1.35, 0, 0], [0, -2.13, -0.98], [0, -0.98, -2.13]]}]}, "structure": {"origin_choice": 2, "cell": {"a": 10.185}, "sites": [["Y", "16c", 0, 0, 0], ["Pt", "16d", 0.5, 0.5, 0.5], ["O", "8a", 0.125, 0.125, 0.125], ["O", "48f", 0.4102, 0.125, 0.125]], "relaxed_in": "r²SCAN", "starting_structure": "a calculated one from the Materials Project"}, "ground_state": {"method": "r²SCAN", "program": "dft", "energy_above_hull_meV_per_atom": 0, "magnetic_order": "none"}, "run_times": {"this_property": ["HSE06 single point (22 atoms, 16 k-points): 13 s on 16 vCPUs (AMD EPYC).", "HSE06 DFPT permittivity and Born charges with their ground state (22 atoms, 16 k-points, further k-points of its own for the field's response): 53 s on 16 vCPUs (AMD EPYC).", "Together these used 18 vCPU-minutes."]}}